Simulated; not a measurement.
{"material": "amorphous Al₇₇La₂₃ oxide", "nominal_atomic_percent": {"Al": 30.8, "La": 9.2, "O": 60.0}, "how_its_cells_were_made": "The learned potential PET-MAD-S 1.6 cooled 6 melts of about 100 atoms (starting temperature 3400 to 4200 K) at 74 to 92 K/ps, with its pressure corrected to DFT's, to 45% of their starting temperature, and then to 300 K in a few ps. VASP, in r²SCAN+rVV10 without spin, then relaxed each glass's atoms and volume at 0 K. Springs kept the hot anions from pairing. So fast a quench leaves more disorder than a real glass has, and the composition may really crystallise or unmix.", "cells": 6, "density": {"method": "The volume that VASP's r²SCAN+rVV10 gave after the learned potential's quench.", "known_error": "It was 4% from the measured density (root mean square) in 45 oxide glasses and dense films.", "g_per_cm3": 4.07}, "thermal_conductivity": {"method": "Calculated by the harmonic theory of Allen and Feldman, in r²SCAN+rVV10 without spin, by our plane-wave PAW DFT code. That relaxed each cell's atoms again at its volume, to 0.003 eV/Å, and found its force constants by perturbation theory, at 500 eV and Γ. They were interpolated to 4×4×4 wavevectors, with the long-ranged forces of the Born charges. A mode's diffusivity sums its couplings to the others by the heat flux, and we gave that sum's delta function a Gaussian's standard deviation of 1.3 meV, which is four spacings of the lower half of the modes. The modes have Bose–Einstein statistics, and the structure is frozen at every temperature. Anharmonicity, the long free paths of sound waves, any electrons' heat and a film's interfaces are left out.", "known_error": "It usually reads low, and it failed its check on films. For about 55 bulk oxide glasses at room temperature, it gave a median 0.8 of the measured value, and 0.65 to 1.1 for eight in ten. About a quarter of those were measured as diffusivities, which we multiplied by our own heat capacities. For 19 oxide and nitride films the median was 0.8 too, but that range was 0.5 to 1.6, and it predicted the changes between one laboratory's films no better than assuming none. In–Zn and In–Ga–Zn oxides read 0.45 to 0.75, and no oxide of Hf or Zr could be checked. Other temperatures are nearly unchecked, and the cold values can be much lower still, as Si₃N₄'s was at 100 K.", "numerical_tests": "In tests on three to fourteen oxide cells each, other k-points, a higher cutoff or HSE06 moved the value at 300 K by under 2%. Twice the atoms moved Al₂O₃'s by 2%, and SiO₂'s by −1 ± 8%. VASP's force constants, with our own sum, agreed within 3% in two cells.", "cautions": ["Some of these results are doubtful; see the notes after them."], "at_300_k_w_per_m_k": 1.01, "its_standard_error_over_the_cells": 0.01, "by_cell_at_300_k_w_per_m_k": {"1": 1.05, "2": 0.961, "3": 1.05, "4": 0.993, "5": 1.0, "6": 0.987}, "thermal_diffusivity_at_300_k_mm2_per_s": 0.443, "by_temperature_w_per_m_k": {"100 K": 0.43, "150 K": 0.642, "200 K": 0.803, "250 K": 0.921, "300 K": 1.01, "400 K": 1.12, "500 K": 1.18, "600 K": 1.22}, "notes_on_the_results": {"cautions": ["In cell 5, some interpolated modes away from Γ are imaginary, and are left out."]}}, "minimum_thermal_conductivity": {"method": "Cahill and Pohl's formula, for comparison, with the speeds of sound from Voigt's averages of VASP's r²SCAN+rVV10 elastic constants. For those a learned potential proposed how the ions follow a strain.", "known_error": "For about 75 oxides and nitrides, the value at 300 K was a median 1.0 times the measured one, and 0.7 to 1.6 for eight in ten. Such cells' Young's moduli average about a fifth under the measured ones, so the speeds are probably a tenth low.", "longitudinal_and_transverse_speeds_km_per_s": [6.13, 3.34], "at_300_k_w_per_m_k": 1.1, "at_high_temperature_w_per_m_k": 1.3}, "thermodynamics": {"method": "Our harmonic sums over the same r²SCAN+rVV10 modes of our DFT code, at constant volume.", "known_error": "They weren't checked against measurements. They leave out anharmonicity, expansion, the glass transition and the configurational entropy.", "heat_capacity_j_per_g_k": {"100 K": 0.2, "150 K": 0.318, "200 K": 0.417, "250 K": 0.496, "300 K": 0.559, "400 K": 0.643, "500 K": 0.694, "600 K": 0.726}, "vibrational_entropy_at_300_k_j_per_k_and_mole_of_atoms": 16.4, "zero_point_energy_mev_per_atom": 81.9}, "vibrations": {"method": "Our sums over the same harmonic r²SCAN+rVV10 modes and Allen–Feldman diffusivities of our DFT code, with the cells pooled. A participation ratio is 1 where all atoms share a mode's energy equally.", "known_error": "They weren't checked against measurements. In four cells of various glasses, VASP's wavenumbers agreed within about 5 cm⁻¹ (root mean square). So small a cell describes the lowest band poorly, and overstates a localised mode's participation ratio.", "columns": ["per cent of the modes", "their mean diffusivity in mm²/s", "per cent of the conductivity at 300 K", "their mean participation ratio at Γ", "per cent of the infrared intensity at Γ, by the Born charges of every cell"], "by_wavenumber_per_cm": {"0 to 100": [6.5, 0.646, 13.7, 0.13, 1.4], "100 to 200": [13.9, 0.506, 22.1, 0.36, 5.1], "200 to 300": [14.7, 0.48, 20.6, 0.47, 7.3], "300 to 400": [14.4, 0.473, 17.9, 0.47, 11.7], "400 to 500": [11.5, 0.427, 11.2, 0.43, 12.7], "500 to 600": [9.6, 0.329, 6.1, 0.36, 10.7], "600 to 700": [9.5, 0.272, 4.0, 0.32, 17.2], "700 to 800": [9.2, 0.21, 2.4, 0.23, 17.8], "800 to 900": [7.5, 0.232, 1.7, 0.17, 12.2], "900 to 1000": [3.0, 0.209, 0.5, 0.08, 3.7], "1000 to 1100": [0.1, 0.046, 0.0, 0.02, 0.2]}}, "dielectric_response": {"method": "Perturbation theory in r²SCAN+rVV10 by our DFT code, on a shifted 2×2×2 mesh, with the ions' part from the harmonic modes at Γ. One soft mode can dominate that part in a cell, so these are medians over every cell.", "known_error": "These weren't themselves checked against measurements. In 356 oxide cells both constants were a median 2% above those of a method in VASP, whose static constant erred by about 25% against measured oxides. That one was 1.6 to 1.8 times too high for five of nine films with much La or Zr, and only 0.4 to 0.6 of the four highest measured constants, those of Nb₂O₅, SrTa₂O₆, LaLuO₃ and a bismuth borate.", "electronic_dielectric_constant": 3.13, "static_dielectric_constant": 12.1, "mean_born_charges_e": {"Al": 2.71, "La": 3.92, "O": -1.99}}, "run_times": ["r²SCAN+rVV10 relaxation, perturbation theory with a field and Allen–Feldman sums in our DFT code, 6 runs (100 atoms): 379 to 466 s each on 16 vCPUs (AMD EPYC)."]}